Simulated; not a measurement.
{"formula": "CrFe2Rh", "space_group": "Pmm2", "property": "electric field gradients and quadrupole couplings", "method": {"name": "r²SCAN", "program": "dft", "known_error": "In our tests on 74 crystals, none a known magnet or with a U, 83 quadrupole couplings lay typically 10% from the measured ones, but small ones can be far off, and in four salts with nearly degenerate d orbitals Fe's Mössbauer splittings were mostly 1.6 to 3 times too large."}, "notes": ["The gradients are for atoms at rest. Vzz is the tensor's principal value of largest size. A coupling is the size of eQVzz/h, for the isotope's tabulated quadrupole moment Q (Stone, IAEA, INDC(NDS)-0833, 2021). A site's number counts its element's sites in the structure's order.", "The gradients are those of the magnetic state, whose order, uneven filling of the orbitals or slight distortion can give a site a gradient or an asymmetry that the structure's symmetry forbids. Where it makes a site's atoms differ, the largest is given. An NQR line leaves out the hyperfine field of that order, which would split it.", "The remaining notes are on the crystal's structure and ground state.", "r²SCAN puts the magnetic metals Cr, Fe and Co too low in energy beside many of their compounds, so one that has been made can seem unstable, most of all where that element is among its competing phases.", "r²SCAN can give a metal moments that are too large, or that the real one lacks, and can choose the wrong order."], "caution": "Some of these results are doubtful; see the notes after them.", "structure": {"cell": {"a": 2.79, "b": 3.395, "c": 5.444}, "sites": [["Cr", "1a", 0, 0, 0], ["Fe", "1a", 0, 0, 0.4868], ["Fe", "1d", 0.5, 0.5, 0.2426], ["Rh", "1d", 0.5, 0.5, 0.7371]], "relaxed_in": "r²SCAN", "starting_structure": "a calculated one from the Alexandria database"}, "values": {"sites": {"Cr": {"Vzz_1e21_V_per_m2": 1.3, "asymmetry": 0.93, "Vzz_axis": "along a (towards a neighbouring Cr)", "isotope": "53Cr", "quadrupole_coupling_size_MHz": 4.72, "highest_NQR_line_MHz": 2.68}, "Fe1": {"Vzz_1e21_V_per_m2": 1.62, "asymmetry": 0.31}, "Fe2": {"Vzz_1e21_V_per_m2": -1.54, "asymmetry": 0.1}, "Rh": {"Vzz_1e21_V_per_m2": 3.34, "asymmetry": 0.8}}}, "ground_state": {"method": "r²SCAN", "program": "dft", "energy_above_hull_meV_per_atom": 167, "magnetic_order": "ferrimagnetic"}, "notes_on_the_results": {"notes": ["By Löwdin's projections, Cr's d orbitals hold 5.01 electrons, and dxy + dx²−y² − (dxz + dyz)/2 − dz² is +0.03, with z along the axis of Vzz. These counts move charge from anions to cations, so they compare only between sites with like neighbours, and to about 0.03 electron. A positive imbalance makes Vzz more positive, but uneven p orbitals, which aren't counted, often outweigh it.", "At Fe1, Fe2 and Rh, a coarser mesh of k-points may change the gradient by up to a quarter, or by 0.04 × 10²¹ V/m² where it is small.", "Where the asymmetry is near 1, Vzz's sign and axis say little."]}, "run_times": {"this_property": ["r²SCAN single point with electric field gradients, 2 runs (4 atoms, spin-polarised): 2.3 min (7,480 k-points) and 5.7 min (19,140 k-points) on 16 vCPUs (Intel Xeon).", "r²SCAN single point (4 atoms, 3,978 k-points, spin-polarised): 56 s on 16 vCPUs (Intel Xeon).", "Together these used 2.4 vCPU-hours."]}}